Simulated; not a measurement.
{"series": "Knocking atoms off Si(100)-(2×1), with one H on each dimer atom, then modified (H replaced by Cl: 4 in the cell, or 3.4 per nm²), along the normal", "what_changes": "the kicked atoms", "about": "These values are gathered from the members' own records, and the series may have further members that aren't given here. A pair of members is compared in the methods that have both. The methods disagree on it if two put it in opposite orders, each by more than any stated margin, and it's otherwise too close to tell if one is within that margin. Signs are counted likewise. A percentage is null where the mean size is within the margin. Agreement between methods doesn't show that they're right.", "quantities": [{"quantity": "the least kick that takes it off, in eV", "methods_and_checks": ["Molecular dynamics in r²SCAN in VASP, on few k-points, with each threshold found to within 3%. Where surfaces are compared, each has one site, chosen for its few bonds to the host, and beside a foreign atom if any is. It needn't be the easiest site. A group's atoms all get the same velocity, and the threshold for a recoil of just one of them could be quite different. A sample was searched again in other functionals. Three thresholds in r²SCAN were checked against electron-beam damage. A threshold's largest part is the energy to free an atom, which was checked by 24 elements' cohesive energies, without zero-point or spin–orbit terms. In r²SCAN those are a mean of 0.36 eV (6%) off, and the differences between elements 0.51 eV (25%), of which 94% have the right sign. The three thresholds meet the marks that were set beforehand, but those differences miss theirs, of 20%, so a comparison between elemental solids is rough."], "members": [{"member": "Cl from atom 73, with 1 bond to Si", "r²SCAN": 4.97}, {"member": "SiCl from atom 71, with 3 bonds to Si", "r²SCAN": 9.7}]}, {"quantity": "the frozen removal energy, in eV", "methods_and_checks": ["In VASP, on few k-points. The energy to take the kicked atoms far away with every atom frozen, theirs and the slab's, as single points on the r²SCAN structure. The slab and the free atoms are each neutral, and each the lowest that a few starting spins led to. The other methods start from r²SCAN's electronic states, and only rVV10 has long-range dispersion. Nothing relaxes, so it's more than a desorption energy. It can't be measured."], "members": [{"member": "Cl from atom 73, with 1 bond to Si", "r²SCAN": 4.12, "r²SCAN+rVV10": 4.22, "PBEsol": 4.38, "RPBE": 3.87, "HSE06": 4.12}, {"member": "SiCl from atom 71, with 3 bonds to Si", "r²SCAN": 6.29, "r²SCAN+rVV10": 6.53, "PBEsol": 6.25, "RPBE": 5.49, "HSE06": 6.34}], "agreement": {"margin": 0.1, "all methods": {"on_each_member's_sign": {"agree": 2, "disagree": 0}, "on_each_pair's_order": {"agree": 1, "disagree": 0}}, "r²SCAN+rVV10 against r²SCAN": {"on_each_member's_sign": {"agree": 2, "disagree": 0}, "on_each_pair's_order": {"agree": 1, "disagree": 0}, "mean_difference": 0.17, "mean_absolute_difference_as_percent_of_the_mean_size": 3.3, "mean_absolute_difference_in_changes_between_members_as_percent_of_their_mean_size": 6.5}, "PBEsol against r²SCAN": {"on_each_member's_sign": {"agree": 2, "disagree": 0}, "on_each_pair's_order": {"agree": 1, "disagree": 0}, "mean_difference": 0.11, "mean_absolute_difference_as_percent_of_the_mean_size": 2.9, "mean_absolute_difference_in_changes_between_members_as_percent_of_their_mean_size": 13.8}, "RPBE against r²SCAN": {"on_each_member's_sign": {"agree": 2, "disagree": 0}, "on_each_pair's_order": {"agree": 1, "disagree": 0}, "mean_difference": -0.525, "mean_absolute_difference_as_percent_of_the_mean_size": 10.1, "mean_absolute_difference_in_changes_between_members_as_percent_of_their_mean_size": 25.3}, "HSE06 against r²SCAN": {"on_each_member's_sign": {"agree": 2, "disagree": 0}, "on_each_pair's_order": {"agree": 1, "disagree": 0}, "mean_difference": 0.025, "mean_absolute_difference_as_percent_of_the_mean_size": 0.5, "mean_absolute_difference_in_changes_between_members_as_percent_of_their_mean_size": 2.3}}}]}